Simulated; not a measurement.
{"formula": "BAs", "crystal": "BAs", "space_group": "F-43m", "property": "how much a point defect lowers the lattice thermal conductivity", "of": {"defect": "Hf on B's site", "site": "4a (0, 0, 0)", "charge": -1, "unpaired_electrons": 0, "guest's_distance_from_that_site_in_r²SCAN_Å": 1.98, "masses_amu": {"Hf": 178.5, "B": 10.8}, "1e20_per_cm3_as_percent_of_the_atoms": 0.14}, "series": ["Defects on B's site in BAs, at a charge of −1, as scatterers of heat", "Hf on B's site in BAs, at each charge, as a scatterer of heat", "Hf on B's site in different crystals, at a charge of −1, as a scatterer of heat"], "method": {"programs": "VASP 6.6.1 for the forces, phono3py 4.13 for three-phonon scattering and the Boltzmann equation, FourPhonon 1.3 for four-phonon scattering, and our own scripts for the sum over the three lowest branches, isotope scattering (by Tamura's formula), relaxations, force constants and T-matrix", "steps": ["The defect's spin and starting structure were taken from a separate search of ours in VASP, among several structures.", "It was relaxed in r²SCAN in supercells of 64 and 216 sites, and from r²SCAN's structure in HSE06 and in PBEsol in 64, each at that method's own lattice constants, in a uniform background charge. Since one k-point can distort a defect in the small supercell, r²SCAN relaxed it there with 4 symmetric ones, and the force that one alone then leaves was taken out of the other two methods' first relaxations. Its distances and stretching constants are given for the large supercell in r²SCAN, and for the small one in the other two.", "In each of those, force constants were calculated for the guest and its first neighbours, and for any far-moved or spin-bearing atoms and their neighbours, by moves of ±0.02 Å, with symmetry used for equivalent atoms. In r²SCAN's small supercell that was done for the nearest 20 atoms, out to about the second neighbours, and every method takes the outer ones' part from there. HSE06 and PBEsol take the change from the small supercell to the large one from r²SCAN. Further out, to about 9 Å, the change in the force constants comes from the defect's strain and the pure crystal's third-order constants.", "Each phonon's rate of scattering is the T-matrix's, which holds to all orders for one defect in an endless crystal (after Mingo and others, 2010). It's averaged over the defect's orientations, multiplied by the concentration, and added to the phonon's other rates. A rate that is given for a frequency is a weighted mean over the phonons within about 12% of it, each scaled to it as the fourth power (or within about 20% and as the square, for the pure crystal's). So near a sharp resonance it can be far from the rate at that very frequency. Mass and bonds interfere, so their separate parts don't add up to the whole. A resonance here is a frequency at which one scattering channel's phase shift rises through an odd multiple of π/2, where that channel scatters as strongly as it can. It may be sharp or very broad, and is counted only if the shift goes on by at least 0.1π before it falls back. The shifts are found with the crystal's spectrum smoothed over about 0.2% of its highest frequency, so a resonance that needs a sharper feature of that spectrum, such as a flat band's edge, isn't counted. In 200 tests on coarser grids of frequencies and wavevectors, 96% gave the same result within 3%. In the others the lowest resonance moved by up to 60%, or was found on only one grid.", "The pure crystal was relaxed in each method, at 0 K and with no thermal expansion. HSE06's was relaxed in r²SCAN with the hybrid's change in the forces and stress added, as found in a supercell of 64 atoms.", "Its harmonic force constants come from moving each atom by ±0.02 Å, in r²SCAN in a supercell of 216 atoms. HSE06's and PBEsol's are those, plus the method's own difference from r²SCAN in 64 atoms. Each supercell has one k-point, away from Γ, and a cutoff of 420 eV. The dipoles' long-range part has VASP's Born charges in PBEsol, and the electronic permittivity in r²SCAN from our DFT code.", "Its third- and fourth-order constants were fitted to the forces in small, randomly shaken supercells, in r²SCAN and in PBEsol. HSE06 has no fit of its own. It takes r²SCAN's, with the third order multiplied by 1.04, the ratio of the two methods' cubic forces in one shaken supercell.", "The conductivity is the lattice's alone, with three-phonon, four-phonon and natural isotope scattering, and is a mean over directions unless one is named. Relaxation times were summed over a mesh of 29,791 wavevectors, except in the three lowest branches, which our own script summed over 6,000 distinct ones that crowd towards Γ. There the three- and four-phonon rates are interpolated, with the three-phonon ones near Γ calculated on meshes two and four times as fine. For longer waves than were calculated, both are taken to fall as the square of the frequency. What the full solution of the Boltzmann equation adds to the relaxation times' result was taken from a mesh of 9,261 wavevectors, and the tunnelling between branches was added."], "known_error": "This method missed our pass mark against measurements at 300 K. For 11 impurities that give few free carriers, r²SCAN's added thermal resistivity is typically off by a factor of 1.6, either way, where the mark was 1.5. The worst three are off by 2.5 to 3, and the conductivity itself typically by 22%. Of 21 pairs of their samples that differ clearly, 15 are in the right order. A twelfth impurity gave no result. It's much worse for dopants that give free carriers. For five in Si, 3C-SiC and GaN, the measured added resistivity is typically four times r²SCAN's, and can be far more, probably because the carriers' own scattering is left out. So these values aren't those of a crystal with that many free carriers. The change in the force constants is cut off beyond the nearest atoms, in every method alike. Against r²SCAN's own forces for a frozen sound wave, on ten dopants, that put the bonds' part of the scattering off by about 10% in the middle of the acoustic band, and by a typical factor of 1.5 (2.7 at worst) at the lowest frequencies tested, either way. Against published calculations of 12 defects, r²SCAN's added resistivity is within 40% for nine. For three shallow dopants it's about two to four times smaller than theirs, which we haven't explained."}, "results": {"r²SCAN": {"no_result": "Set in the endless crystal, the defect's force constants in r²SCAN leave one distortion unstable, though the supercell showed no clear instability. So it lies too near an instability for harmonic scattering rates."}, "HSE06": {"mean_conductivity_at_300_K_without_free_carriers_W_per_m_K": {"pure": 1620, "1e17 per cm³": 1500, "1e18 per cm³": 920, "1e19 per cm³": 232, "1e20 per cm³": 44.1, "1e21 per cm³": 9.92}, "defects_per_cm3_that_lower_it_by": {"a tenth": 1.4e+17, "half": 1.3e+18}, "with_1e20_defects_per_cm3": {"fall_at_300_K_percent": 97, "added_thermal_resistivity_at_300_K_m_K_per_kW": 22, "conductivity_at_300_K_with_part_of_the_scattering_W_per_m_K": {"the change of mass alone": 120, "the change of the bonds alone": 49.1}, "other_conductivities_W_per_m_K": {"at 200 K": {"pure": 2810, "with_defects": 53.6}, "at 400 K": {"pure": 1010, "with_defects": 39.7}, "at 600 K": {"pure": 505, "with_defects": 34.8}, "with boundaries that limit free paths to 20 nm, at 300 K": {"pure": 25.3, "with_defects": 12.0}, "with boundaries that limit free paths to 100 nm, at 300 K": {"pure": 114, "with_defects": 19.7}, "with boundaries that limit free paths to 1000 nm, at 300 K": {"pure": 657, "with_defects": 25.4}}, "below_which_half_of_the_heat_is_carried_by_relaxation_times_at_300_K": {"frequency_THz": {"pure": 5.8}, "free_path_nm": {"pure": 960}}, "mean_scattering_rates_of_phonons_at_300_K_per_ns": {"1.5 THz": {"by_the_defects": 120, "by_their_mass_alone": 1.6, "by_their_bonds_alone": 33, "in_the_pure_crystal": 3.2}, "2 THz": {"by_the_defects": 98, "by_their_mass_alone": 7.8, "by_their_bonds_alone": 330, "in_the_pure_crystal": 6.8}, "3 THz": {"by_the_defects": 210, "by_their_mass_alone": 200, "by_their_bonds_alone": 190, "in_the_pure_crystal": 7.6}, "4 THz": {"by_the_defects": 250, "by_their_mass_alone": 100, "by_their_bonds_alone": 200, "in_the_pure_crystal": 4.7}, "6 THz": {"by_the_defects": 170, "by_their_mass_alone": 41, "by_their_bonds_alone": 170, "in_the_pure_crystal": 3.5}, "8 THz": {"by_the_defects": 160, "by_their_mass_alone": 67, "by_their_bonds_alone": 160, "in_the_pure_crystal": 8.4}}}, "lowest_resonance": {"frequency_THz": 1.7}, "the_guest's_neighbours": [{"to": "1 B", "distance_Å": 2.16, "stretching_constant_eV_per_Å2": 11.9}, {"to": "1 B", "distance_Å": 2.29, "stretching_constant_eV_per_Å2": 8.3}, {"to": "1 B", "distance_Å": 2.31, "stretching_constant_eV_per_Å2": 7.2}, {"to": "2 As", "distance_Å": 2.47, "stretching_constant_eV_per_Å2": 11.8}, {"to": "1 As", "distance_Å": 2.49, "stretching_constant_eV_per_Å2": 12.4}, {"to": "1 As", "distance_Å": 2.6, "stretching_constant_eV_per_Å2": 7.3}, {"to": "2 As", "distance_Å": 2.65, "stretching_constant_eV_per_Å2": 8.0}, {"to": "1 As", "distance_Å": 3.91, "stretching_constant_eV_per_Å2": 0.4}], "B's_neighbours_in_the_pure_crystal": [{"to": "4 As", "distance_Å": 2.06, "stretching_constant_eV_per_Å2": 8.9}], "principal_stiffnesses_against_moving_that_atom_alone_eV_per_Å2": {"Hf": [19.8, 26.6, 33.1], "B in the pure crystal": [17.8, 17.8, 17.8]}}}, "agreement": "Fewer than two methods gave a result, so there's nothing to compare.", "structure": {"host": {"cell_in_Å": {"r²SCAN": {"a": 4.787}, "HSE06": {"a": 4.768}, "PBEsol": {"a": 4.778}}, "sites_in_r²SCAN": [["B", "4a", 0.0, 0.0, 0.0], ["As", "4c", 0.25, 0.25, 0.25]], "starting_structure": "a measured one from the Crystallography Open Database"}, "the_guest's_place_in_r²SCAN_as_fractions_of_the_cell": [0.761, 0.244, 0.231], "nearby_atoms_in_r²SCAN_in_Å_from_the_guest_with_x_along_a_and_y_in_the_plane_of_a_and_b": [["Hf", 0.0, 0.0, 0.0], ["B", -1.44, 1.13, -1.24], ["B", -1.41, -1.23, 1.27], ["B", 1.26, 1.38, 1.42], ["As", 2.48, 0.07, 0.12], ["As", -0.05, -2.51, 0.07], ["As", -0.08, -0.01, -2.51], ["As", 0.09, 2.6, 0.19], ["As", 0.02, 0.07, 2.61], ["As", -2.69, -0.03, 0.06]]}, "notes": {"on all the methods": ["These values are for this defect alone, spread at random, with no clusters or precipitates. The higher concentrations may be far more than the crystal can dissolve.", "A charged defect comes with free carriers or with other defects that balance its charge, and their own scattering is left out, as is any heat that carriers conduct. For a shallow dopant, the free carriers can scatter more than the dopant does.", "In r²SCAN the guest has moved 2.0 Å off the site of the B that it replaces, so it isn't a plain substitution, and is more like an interstitial beside a vacancy.", "Spin–orbit coupling is left out.", "In HSE06, the added resistivity at 1e20 per cm³ changes by 7.3% without the finest mesh of wavevectors, by relaxation times, and by 15% if the second neighbours' own force constants come from the strain alone.", "The pure crystal's own force constants and scattering rates were calculated once beforehand, in 80 core-hours, which the runs below leave out.", "VASP prints its BRMIX warning once in a charged cell's first, rough run, since that starts from neutral atoms' density. That one is harmless."], "on HSE06": ["One distortion of the atoms around the defect is nearly unstable, with 3.7% of its stiffness in the pure crystal. Small errors in the force constants then matter much, so these values are rough."]}, "run_times": ["r²SCAN relaxation in VASP, 3 runs (64 to 216 atoms): 278 to 845 s each on 32 vCPUs (AMD EPYC, Intel Xeon).", "r²SCAN relaxation in VASP (64 atoms): 51 s on 16 vCPUs (AMD EPYC).", "r²SCAN force constants in VASP (64 atoms): 2,195 s on 16 vCPUs (Intel Xeon).", "the change in the force constants, and the supercell's stability, 12 runs: 1 to 3 s each on 4 vCPUs (AMD EPYC, Intel Xeon).", "r²SCAN force constants in VASP, 4 runs (216 atoms): 841 to 1,660 s each on 32 vCPUs (AMD EPYC, Intel Xeon).", "the T-matrix, and the Boltzmann equation in phono3py, with no result: 31 s on 16 vCPUs (AMD EPYC).", "HSE06 relaxation in VASP (64 atoms): 429 s on 16 vCPUs (Intel Xeon).", "HSE06 force constants in VASP, 2 runs (64 atoms): 706 to 2,382 s each on 16 vCPUs (AMD EPYC).", "the T-matrix, and the Boltzmann equation in phono3py, 2 runs: 296 to 403 s each on 16 vCPUs (AMD EPYC, Intel Xeon).", "the scattering's phase shifts, for any resonances, 2 runs: 83 to 111 s each on 16 vCPUs (AMD EPYC, Intel Xeon).", "PBEsol relaxation in VASP, 3 runs (64 atoms): 20 to 186 s each on 16 vCPUs (AMD EPYC, Intel Xeon).", "PBEsol force constants in VASP, 3 runs (64 atoms): 121 to 494 s each on 16 vCPUs (AMD EPYC, Intel Xeon).", "PBEsol relaxation in VASP, 2 runs (64 atoms): 215 to 276 s each on 32 vCPUs (AMD EPYC)."]}